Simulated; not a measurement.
{"title": "The resistivity that dilute Cl adds to RhSi (B20)", "method": "Plane-wave PAW DFT in our DFT code, at 570 eV with a Fermi–Dirac smearing of 0.1 eV. In a small cell of 64 sites, r²SCAN relaxed each defect from one or more shaken starts with no symmetry, and the lowest end was searched for lower electronic and magnetic states in each functional but LAK, which is run without spin, and only where r²SCAN finds no moment. A moment that gains under 0.01 eV is dropped. That form, and up to two within 0.2 eV of it, were then relaxed with their symmetry held in a large cell of 216 sites at the crystal's own lattice, which chose between them. The resistivity is that of a lone defect in the infinite metal, to all orders in the large cell's self-consistent potential (on 3×3×3 k-points), and is averaged over its equivalent sites and orientations. One at.% is one defect for each 100 of the crystal's atoms. Between the sites, a separate search in that small cell began from the host's own relaxed interstitials, with the guest in the place of a neighbouring host atom. Up to five of its lowest new ends were further starts, and were ranked in the large cell too. One is taken if it's lower by about 0.02 eV or more. PBEsol, RPBE and LAK take the same structure, scaled to their own volume of the crystal. It's the cold, dilute limit, with no phonons, clusters or Kondo effect, and with no spin–orbit coupling unless that is named.", "our tests": "In our r²SCAN tests on about ten symmetric defects in six good metals, a denser mesh or a smearing of 0.04 eV changed the resistivity by at most 2%, and a cell of half the size by at most 4% (or 5% for one very weak scatterer). On 28 impurities' places, about twice as many fresh starts of the same kinds found nothing lower by more than about 0.01 eV, but other kinds of start often did. The functionals' spread is no bound on the error. Every guest between the sites also had a separate search, which began with it in a host atom's place. That found a lower form for about one in twelve, all in compounds, and their records give that form or tell of it. About half of all the guests between the sites also had a wider search in VASP, which led to a form lower than ours for about 4% of them, so some of the rest probably have one too. Where H, B, C, N, O, F, P, S, Cl or Ar stands for a host atom, it was also searched from farther off that site. That found a lower form or pair at about one site in five, as their records say. Other guests had that search only in a few roomy hosts. About 600 of the searched sites also had a wider search in VASP, which led to a still lower form or pair at about 4% of them, so some of the rest probably have one too.", "lab check": "This method passed its lab check on elemental metals. The main method differed from the measured residual resistivities of 67 solutes and vacancies, in 12 elemental metals, by 30% on average, where our limit for passing is 35%. The 6 vacancies were off by a factor of 1.6 on average (5 too high), and the 12 solutes in cobalt by a factor of 1.6 on average (11 too low). The worst was a magnetic solute, too low by a factor of 4.9 in r²SCAN, but within a quarter in three other functionals. The main method differed from 6 less certain values, among them Ru's only two, by a factor of 2.3 on average. We found no measurement for Rh, Ir or a compound.", "host": {"formula": "RhSi", "structure": "B20", "space group": "P2_13 (198)", "a, b and c in r²SCAN, Å": [4.683, 4.683, 4.683]}, "defects": [{"defect": "Cl between the sites, with one or more host atoms displaced", "the added resistivity in the dilute limit, in µΩ·cm per at.%, as a mean over directions": {"r²SCAN": 632.0, "PBEsol": 608.0, "RPBE": 586.0, "LAK": 653.0}, "the methods' range, as % of their mean": 11, "that resistivity from the small cell, in r²SCAN": {"relaxed": 820.0}, "the relaxed defect, in r²SCAN": {"nearest atoms' distances from it, Å (and those of their sites in the perfect crystal)": ["1 Si at 2.17 (1.57)", "1 Rh at 2.24 (1.95)", "1 Rh at 2.25 (1.14)", "1 Si at 2.32 (2.10)"], "largest move of a host atom, Å": 1.42, "its distance from the nearest site, which is Rh's, Å": 1.14, "host atoms that moved over 1 Å": ["Rh by 1.42 Å, to 1.42 Å from the nearest site, which is its own"], "swelling of the crystal at a fixed number of sites, Å³, from the stress": 30.6, "Bader charge, e": -0.81, "host atoms' median Bader charges, e": {"Si": 0.82, "Rh": -0.83}}, "search": {"starts": 5, "of which ended in this form": 1, "next lowest ends, in r²SCAN": [{"eV higher, in the large cell": 0.08, "nearest atoms": {"Si": 2, "Rh": 2}, "shortest distance, Å": 2.14}, {"eV higher, in the large cell": 0.23, "nearest atoms": {"Rh": 1, "Si": 3}, "shortest distance, Å": 2.13}, {"eV higher, in the small cell": 0.56, "nearest atoms": {"Si": 3, "Rh": 3}, "shortest distance, Å": 2.13}]}, "doubts": ["Some of these results are doubtful; see the notes after them."], "notes_on_the_results": {"doubts": ["Defects add very much in this crystal, as they do in semimetals. The value is only the slope at vanishing concentration, with the pure, cold crystal's Fermi level. A whole at.% would shift and blur the bands, and may add far less, as it may at room temperature.", "The small cell's value is 30% higher, so the large one's may not have converged.", "A host atom has moved 1.42 Å from its site, so the method is less reliable for it.", "Its r²SCAN energy of formation is about 0.8 eV lower than in the small cell, and so may not have converged.", "In r²SCAN, PBEsol, RPBE and LAK the program warns that the defect's disturbance fills the supercell."]}}, {"defect": "Cl on the Si site", "the added resistivity in the dilute limit, in µΩ·cm per at.%, as a mean over directions": {"r²SCAN": 204.0, "PBEsol": 188.0, "RPBE": 189.0, "LAK": 213.0}, "the methods' range, as % of their mean": 13, "that resistivity from the small cell, in r²SCAN": {"relaxed": 210.0, "with the host's atoms left on their sites": 160.0}, "the relaxed defect, in r²SCAN": {"nearest atoms' distances from it, Å (and those of their sites in the perfect crystal)": ["3 Rh at 2.45 (2.37)", "3 Rh at 2.64 (2.59)", "1 Rh at 2.83 (2.68)", "3 Si at 2.93 (2.85)", "3 Si at 3.02 (3.00)"], "largest move of a host atom, Å": 0.16, "distance from the site's middle, Å": 0.16, "swelling of the crystal at a fixed number of sites, Å³, from the stress": 6.9, "Bader charge, e": -0.43, "host atoms' median Bader charges, e": {"Si": 0.81, "Rh": -0.81}}, "search": {"starts": 2, "of which ended in this form": 2}, "doubts": ["Some of these results are doubtful; see the notes after them."], "notes_on_the_results": {"doubts": ["Defects add very much in this crystal, as they do in semimetals. The value is only the slope at vanishing concentration, with the pure, cold crystal's Fermi level. A whole at.% would shift and blur the bands, and may add far less, as it may at room temperature.", "In r²SCAN, PBEsol and LAK the program warns that the defect's disturbance fills the supercell."]}}, {"defect": "Cl bound to a vacancy on the Rh site", "the added resistivity in the dilute limit, in µΩ·cm per at.%, as a mean over directions": {"r²SCAN": 599.0, "PBEsol": 601.0, "RPBE": 569.0, "LAK": 589.0}, "the methods' range, as % of their mean": 5, "that resistivity from the small cell, in r²SCAN": {"relaxed": 633.0, "with the host's atoms left on their sites": 501.0}, "the relaxed defect, in r²SCAN": {"nearest atoms' distances from it, Å (and those of their sites in the perfect crystal)": ["3 Si at 2.32 (2.04)", "3 Rh at 2.85 (2.71)", "3 Si at 2.89 (2.80)"], "largest move of a host atom, Å": 0.29, "distance from the site's middle, Å": 0.73, "swelling of the crystal at a fixed number of sites, Å³, from the stress": 10.0, "Bader charge, e": -0.97, "host atoms' median Bader charges, e": {"Si": 0.81, "Rh": -0.81}}, "search": {"starts": 2, "of which ended in this form": 2}, "doubts": ["Some of these results are doubtful; see the notes after them."], "notes_on_the_results": {"doubts": ["Defects add very much in this crystal, as they do in semimetals. The value is only the slope at vanishing concentration, with the pure, cold crystal's Fermi level. A whole at.% would shift and blur the bands, and may add far less, as it may at room temperature."]}}], "where it sits": {"about": "Each place's energy over the lowest one's, in eV, with any host atom that it replaces returned to the crystal. Vibrations are left out, and this doesn't say how much dissolves. The energies depend on the host's chemical potentials, and are given at the two outer bounds, where one of its own point defects costs nothing. A compound that forms a second phase first can stop an eV or more short of either. A functional is left out if those defects lack it, or if in it they would form by themselves. A place that is lowest at both bounds is lowest at any composition, and otherwise these don't settle it.", "at the bound that is rich in Rh": {"between the sites, with one or more host atoms displaced": {"r²SCAN": 4.83, "PBEsol": 5.1, "RPBE": 4.45}, "on the Si site": {"r²SCAN": 0.0, "PBEsol": 0.0, "RPBE": 0.0}, "bound to a vacancy on the Rh site": {"r²SCAN": 3.57, "PBEsol": 3.55, "RPBE": 3.15}}, "at the bound that is rich in Si": {"between the sites, with one or more host atoms displaced": {"r²SCAN": 3.45, "PBEsol": 3.87, "RPBE": 3.29}, "on the Si site": {"r²SCAN": 0.8, "PBEsol": 1.09, "RPBE": 0.83}, "bound to a vacancy on the Rh site": {"r²SCAN": 0.0, "PBEsol": 0.0, "RPBE": 0.0}}, "halfway between those": {"between the sites, with one or more host atoms displaced": {"r²SCAN": 3.74, "PBEsol": 3.94, "RPBE": 3.45}, "on the Si site": {"r²SCAN": 0.0, "PBEsol": 0.0, "RPBE": 0.0}, "bound to a vacancy on the Rh site": {"r²SCAN": 1.38, "PBEsol": 1.23, "RPBE": 1.16}}}, "series": ["The resistivity of Cl between the sites in conductors for wiring (those whose own defects typically add over 60 µΩ·cm per at.%)", "The resistivity of foreign atoms between the sites of RhSi (B20)", "The resistivity of Cl in place of an atom in conductors for wiring (those whose own defects typically add over 60 µΩ·cm per at.%)", "The resistivity of foreign atoms on the Si site of RhSi (B20)", "The resistivity of foreign atoms on the Rh site of RhSi (B20)"], "structures, in r²SCAN": {"crystal": {"primitive vectors, Å": [[4.6832, 0.0, 0.0], [0.0, 4.6832, 0.0], [0.0, 0.0, 4.6832]], "atoms, Å": ["Si 0.7399 1.6017 3.0815", "Si 1.6017 3.0815 0.7399", "Si 3.0815 0.7399 1.6017", "Si 3.9433 3.9433 3.9433", "Rh 3.9685 3.0563 1.6269", "Rh 3.0563 1.6269 3.9685", "Rh 1.6269 3.9685 3.0563", "Rh 0.7147 0.7147 0.7147"], "supercell, in primitive vectors": [[3, 0, 0], [0, 3, 0], [0, 0, 3]]}, "Cl between the sites, with one or more host atoms displaced": {"place in the crystal, Å": [7.208, 1.268, 4.916], "nearest atoms, from there": ["Cl 0 0 0", "Si 1.051 -0.67 1.782", "Rh -2.08 -0.765 0.355", "Rh 1.361 -0.501 -1.72", "Si -0.787 2.12 0.499", "Si -2.009 0.343 -1.923", "Rh 1.556 1.92 1.426", "Rh -1.026 -2.078 -1.929", "Si 1.707 -2.486 -0.836", "Si -0.981 -2.95 0.517", "Rh 3.064 -0.512 0.587", "Si 1.41 2.718 -0.984", "Rh -0.935 2.636 -1.834", "Si -1.79 0.302 2.845", "Rh -0.89 -1.979 2.803", "Rh 1.473 -2.964 1.446", "Si 0.384 -0.675 -3.683", "Rh 0.547 0.376 3.761", "Rh -3.14 1.757 1.365", "Si 3.29 0.521 -1.967", "Rh -0.887 2.722 2.835", "Rh 1.42 1.866 -3.29", "Si -3.332 -2.112 -1.055", "Si 3.015 0.432 2.896", "Si 3.804 1.858 0.498", "Si -3.275 2.671 -0.976", "Rh -4.239 0.408 -0.972"]}, "Cl on the Si site": {"place in the crystal, Å": [0.74, 1.602, 3.081], "nearest atoms, from there": ["Cl 0.09 -0.09 0.09", "Rh 2.409 -0.037 0.879", "Rh 0.037 -0.879 2.409", "Rh 0.879 -2.409 0.037", "Rh 0.891 2.426 -0.025", "Rh -0.025 -0.891 -2.426", "Rh -2.426 0.025 0.891", "Rh -1.544 1.544 -1.544", "Si 0.827 1.508 -2.367", "Si -2.367 -0.827 -1.508", "Si -1.508 2.367 0.827", "Si 2.397 -0.898 -1.523", "Si 0.898 1.523 2.397", "Si -1.523 -2.397 0.898", "Rh 3.228 1.445 -1.46", "Rh -1.445 1.46 3.228", "Rh -1.46 -3.228 -1.445", "Si 3.206 2.334 0.861", "Si 0.861 -3.206 -2.334", "Si -2.334 -0.861 3.206", "Si 2.388 -0.864 3.245", "Si 3.245 -2.388 0.864", "Si 0.864 -3.245 2.388", "Rh 2.323 0.026 -3.804", "Rh -0.026 3.804 2.323", "Rh -3.804 -2.323 -0.026"]}, "Cl bound to a vacancy on the Rh site": {"place in the crystal, Å": [3.969, 3.056, 1.627], "nearest atoms, from there": ["Cl -0.42 0.42 -0.42", "Si 1.407 -1.407 1.407", "Si -0.826 -2.408 0.03", "Si 0.03 0.826 2.408", "Si 2.408 -0.03 -0.826", "Si -2.62 0.027 -1.027", "Si -0.027 1.027 -2.62", "Si -1.027 2.62 -0.027", "Rh -0.893 -1.412 2.312", "Rh 2.312 0.893 1.412", "Rh 1.412 -2.312 -0.893", "Rh -2.45 0.898 1.527", "Rh -0.898 -1.527 -2.45", "Rh 1.527 2.45 -0.898", "Si -3.203 -1.44 1.458", "Si 1.44 -1.458 -3.203", "Si 1.458 3.203 1.44", "Rh -3.19 -2.311 -0.873", "Rh -0.873 3.19 2.311", "Rh 2.311 0.873 -3.19", "Rh -2.361 0.906 -3.273", "Rh -3.273 2.361 -0.906", "Rh -0.906 3.273 -2.361", "Si -0.01 -3.817 2.321", "Si 3.817 -2.321 -0.01", "Si 2.321 0.01 3.817"]}}, "run_times": ["r²SCAN relaxation of the perfect crystal in our DFT code (8 atoms): 20 s on 8 vCPUs (AMD EPYC).", "r²SCAN relaxations from several starts, without symmetry, in our DFT code, 4 runs (64 to 65 atoms): 473 to 3,258 s each on 16 vCPUs (AMD EPYC, AMD EPYC 9755, Intel Xeon, Intel Xeon 6975P-C).", "r²SCAN relaxation in our DFT code, in which at least one calculation stopped for want of memory, 2 runs: 772 to 1,403 s each on 16 vCPUs (AMD EPYC, Intel Xeon 6975P-C).", "r²SCAN relaxation in our DFT code, 2 runs (217 atoms): 33 to 34 s each on one H100.", "r²SCAN relaxation in our DFT code, 3 runs (216 to 217 atoms): 294 to 781 s each on 16 vCPUs (AMD EPYC, AMD EPYC 9755, Intel Xeon).", "r²SCAN search for lower electronic states in our DFT code, 3 runs (64 to 65 atoms): 259 to 486 s each on 16 vCPUs (AMD EPYC, Intel Xeon).", "PBEsol stresses of the perfect crystal, for its volume, in our DFT code (8 atoms): 34 s on 8 vCPUs (AMD EPYC).", "PBEsol search for lower electronic states in our DFT code, 3 runs (64 to 65 atoms): 96 to 818 s each on 16 vCPUs (AMD EPYC, Intel Xeon, Intel Xeon 6975P-C).", "RPBE stresses of the perfect crystal, for its volume, in our DFT code (8 atoms): 33 s on 8 vCPUs (AMD EPYC).", "RPBE search for lower electronic states in our DFT code, 3 runs (64 to 65 atoms): 129 to 282 s each on 16 vCPUs (AMD EPYC, Intel Xeon).", "r²SCAN residual resistivity in our DFT code, in which at least one calculation stopped for want of memory: 642 s on 16 vCPUs (Intel Xeon).", "r²SCAN residual resistivity in our DFT code (217 atoms): 47 s on one H100.", "PBEsol residual resistivity in our DFT code, in which at least one calculation stopped for want of memory: 306 s on 16 vCPUs (AMD EPYC).", "PBEsol residual resistivity in our DFT code (217 atoms): 30 s on one H100.", "RPBE residual resistivity in our DFT code, in which at least one calculation stopped for want of memory: 967 s on 16 vCPUs (Intel Xeon).", "RPBE residual resistivity in our DFT code (217 atoms): 76 s on one H100.", "LAK stresses of the perfect crystal, for its volume, in our DFT code (8 atoms): 30 s on 8 vCPUs (AMD EPYC).", "LAK residual resistivity in our DFT code, in which at least one calculation stopped for want of memory: 1,390 s on 16 vCPUs (Intel Xeon).", "LAK residual resistivity in our DFT code (217 atoms): 51 s on one H100.", "r²SCAN residual resistivity in our DFT code, 7 runs (64 to 216 atoms): 83 to 979 s each on 16 vCPUs (AMD EPYC, AMD EPYC 9755, Intel Xeon, Intel Xeon 6975P-C).", "r²SCAN single point on the perfect supercell in our DFT code, 2 runs (64 to 216 atoms): 19 to 53 s each on 16 vCPUs (AMD EPYC).", "PBEsol single point on the perfect supercell in our DFT code (216 atoms): 47 s on 16 vCPUs (AMD EPYC).", "RPBE single point on the perfect supercell in our DFT code (216 atoms): 34 s on 16 vCPUs (AMD EPYC).", "r²SCAN stresses of the perfect crystal, for its volume, in our DFT code (8 atoms): 42 s on 8 vCPUs (AMD EPYC).", "PBEsol residual resistivity in our DFT code, 2 runs (216 atoms): 251 to 717 s each on 16 vCPUs (AMD EPYC, Intel Xeon 6975P-C).", "RPBE residual resistivity in our DFT code, 2 runs (216 atoms): 246 to 1,446 s each on 16 vCPUs (AMD EPYC, Intel Xeon 6975P-C).", "LAK residual resistivity in our DFT code, 2 runs (216 atoms): 557 to 772 s each on 16 vCPUs (Intel Xeon, Intel Xeon 6975P-C)."]}